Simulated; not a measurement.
{"formula": "CaSb2F12", "space_group": "P-1", "property": "electric field gradients and quadrupole couplings", "method": {"name": "r²SCAN+rVV10", "program": "dft", "known_error": "In our tests on 74 crystals, 83 quadrupole couplings of various elements lay typically 10% from the measured ones, and within 25% four times in five, though small ones can be far off."}, "notes": ["The gradients are for atoms at rest. Vzz is the tensor's principal value of largest size. A coupling is the size of eQVzz/h, for the isotope's tabulated quadrupole moment Q (Stone, IAEA, INDC(NDS)-0833, 2021). A site's number counts its element's sites in the structure's order.", "Spin–orbit coupling is left out, which can move the gradients at and beside Sb. In our tests it moved some heavy elements' by next to nothing, and Bi's in Bi₂Se₃ by over half.", "The remaining notes are on the crystal's structure and ground state.", "The gap of a halide in r²SCAN+rVV10 is typically 25 to 35% too narrow, by our tests."], "structure": {"cell": {"a": 5.076, "b": 5.645, "c": 8.608, "alpha": 105.23, "beta": 90.65, "gamma": 115.41}, "sites": [["Ca", "1a", 0, 0, 0], ["Sb", "2i", 0.2349, 0.4784, 0.7255], ["F", "2i", 0.1685, 0.741, 0.2862], ["F", "2i", 0.1938, 0.7225, 0.629], ["F", "2i", 0.2155, 0.7169, 0.9308], ["F", "2i", 0.2929, 0.2723, 0.8587], ["F", "2i", 0.2928, 0.2584, 0.5413], ["F", "2i", 0.3472, 0.2907, 0.216]], "relaxed_in": "r²SCAN+rVV10", "starting_structure": "a guess, made by putting other elements into another crystal's structure, and relaxing or resizing it with learned potentials"}, "values": {"sites": {"Ca": {"Vzz_1e21_V_per_m2": -1.18, "asymmetry": 0.75, "isotope": "43Ca", "quadrupole_coupling_size_MHz": 1.16, "highest_NQR_line_MHz": 0.235}, "Sb": {"Vzz_1e21_V_per_m2": 4.11, "asymmetry": 0.23, "Vzz_axis": "at 61° to its shortest bond (to F)", "isotope": "121Sb", "quadrupole_coupling_size_MHz": 54.0, "highest_NQR_line_MHz": 16.0}, "F1": {"Vzz_1e21_V_per_m2": 16.8, "asymmetry": 0.04}, "F2": {"Vzz_1e21_V_per_m2": 17.0, "asymmetry": 0.03}, "F3": {"Vzz_1e21_V_per_m2": 13.4, "asymmetry": 0.09}, "F4": {"Vzz_1e21_V_per_m2": 14.2, "asymmetry": 0.09}, "F5": {"Vzz_1e21_V_per_m2": 17.9, "asymmetry": 0.02}, "F6": {"Vzz_1e21_V_per_m2": 14.9, "asymmetry": 0.06}}}, "ground_state": {"method": "r²SCAN+rVV10", "program": "dft", "energy_above_hull_meV_per_atom": 0, "magnetic_order": "none"}, "notes_on_the_results": {"notes": ["By Löwdin's projections, Sb's p orbital along the axis of Vzz holds 0.48 electrons, and the two across it 0.49 each on average. These counts move charge from anions to cations, so they compare only between sites with like neighbours, and to about 0.03 electron. In our tests an imbalance of under 0.2 electron followed the gradient poorly."]}, "run_times": {"this_property": ["r²SCAN+rVV10 single point with electric field gradients (15 atoms, 210 k-points): 10 s on 16 vCPUs (AMD EPYC).", "r²SCAN+rVV10 single point (15 atoms, 210 k-points): 16 s on 16 vCPUs (AMD EPYC).", "Together these used 6.9 vCPU-minutes."]}}